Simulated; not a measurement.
{"material": "amorphous Al₀.₉Ga₀.₁O₁.₅ on GaN", "family": "amorphous insulators on GaN and silicon carbide", "design": {"channel": "GaN", "host": "Al", "guest": "Ga", "share": 0.1, "nitrogen": 0}, "what": "one cell of amorphous Al₀.₉Ga₀.₁O₁.₅", "formula": "Al45Ga5O75", "method": "Quenched from the melt with the learned potential PET-MAD, which also gave the vibrations, and relaxed with its cell in r²SCAN (our DFT code). The gap with vibrations is from one snapshot, so its difference from the gap at rest is noisy. A gap is at Γ. It passes over one filled level for every 20 anions, and up to as many empty ones that are spread over fewer than ten atoms. Our DFT code is version 0.2.0, and VASP is version 6.6.1, in our patched build r10. PET-MAD gives forces in two ways, as the gradient of its energy and by a quicker direct prediction, which needn't agree with it. This cell was quenched with the gradient, and the glasses in the method's own check against measurements with the direct forces. The optical permittivity is from r²SCAN in VASP.", "check_against_measurements": {"summary": "Barriers for holes were compared with 18 photoemission values from three groups, mostly of simple oxides on GaN. A change of insulator within one group's values was 0.63 eV off, against 1.03 eV for predicting no change, but among the metal oxides alone it was hardly better than predicting no change. Barriers for electrons failed the same check (1.6 eV off, no better than no change), and oxynitrides, the interface's own dipole and the other properties are unchecked.", "properties": {"barrier for holes": {"bar": "missed, with an error in a change of 0.63 eV, where 0.5 was allowed and predicting no change gives 1.03", "least_change_taken_as_resolved": "0.65 eV"}}, "failed": {"barrier for electrons": "an error in a change of 1.63 eV, against a bar of 0.50 and 1.60 for predicting no change"}}, "known_limit": "Against 12 measured cases on GaN and SiC, ten of this method's conduction edges were within about 0.8 eV, as often high as low. MgO's was about 3 eV too low, and that of an oxide of Al and Ti 1.5 eV too high. So a change in the barrier for electrons between insulators was no better than predicting none.", "caveats": ["By our own rule, a cell is partly crystallised if its cations' strongest Bragg peak is over half a perfect crystal's. Glassy ones have 0.15 to 0.4 of it, and some lie between.", "The hybrid's gaps of these glasses can miss those of real films by about 2 eV either way. Silica's is 9.9 eV against a measured 8.9 (Afanas'ev and Stesmans, 2000), and MgO's barriers on GaN are 2.3 eV for holes and 0.1 for electrons, against a measured 1.2 and 2.8 (Supardan and colleagues, 2019)."], "quench_ps": 13.8, "partly_crystallised": false, "density_g_cm3": 3.17, "optical_permittivity_zz": 2.741, "gap_ev": {"r2scan": 4.174, "hse06": 5.305, "dielectric_dependent_pbe0": 7.221, "dielectric_dependent_pbe0_with_vibrations": 6.944}, "cations": {"Al": {"anions_around": 4.489, "median_bond_angstrom": 1.808}, "Ga": {"anions_around": 4.8, "median_bond_angstrom": 1.913}}, "largest_force_left_ev_angstrom": 0.04, "structure_from_learned_potential": {"lattice_angstrom": [[11.288, 0.0, 0.0], [0.0, 11.288, 0.0], [0.0, 0.0, 11.288]], "sites_fractional": [["Al", 0.6379, 0.4611, 0.3362], ["O", 0.5374, 0.403, 0.6868], ["O", 0.4922, 0.9665, 0.4927], ["O", 0.9066, 0.0298, 0.2432], ["Al", 0.2541, 0.9203, 0.2352], ["Al", 0.021, 0.8038, 0.646], ["O", 0.154, 0.0934, 0.8381], ["Al", 0.4985, 0.1196, 0.8416], ["Al", 0.9313, 0.3451, 0.8893], ["Al", 0.0779, 0.3121, 0.6681], ["Al", 0.0384, 0.1082, 0.2867], ["O", 0.765, 0.3244, 0.6166], ["O", 0.978, 0.4032, 0.7475], ["O", 0.7378, 0.5565, 0.717], ["O", 0.6527, 0.9238, 0.6435], ["Al", 0.1494, 0.7349, 0.8792], ["Al", 0.3173, 0.9319, 0.7472], ["O", 0.3964, 0.4514, 0.0924], ["Al", 0.1336, 0.6968, 0.3875], ["Al", 0.6002, 0.6761, 0.4046], ["O", 0.6239, 0.2112, 0.8079], ["Al", 0.8995, 0.5311, 0.4048], ["O", 0.3534, 0.1739, 0.4351], ["O", 0.2824, 0.9055, 0.3943], ["O", 0.983, 0.8131, 0.1994], ["O", 0.789, 0.432, 0.345], ["O", 0.2166, 0.3223, 0.2913], ["Ga", 0.8952, 0.3107, 0.2981], ["O", 0.4311, 0.696, 0.4437], ["O", 0.1388, 0.5114, 0.1232], ["Ga", 0.2801, 0.4256, 0.6615], ["O", 0.0567, 0.6988, 0.0045], ["O", 0.003, 0.0036, 0.0075], ["Al", 0.8741, 0.7286, 0.2815], ["O", 0.2129, 0.8802, 0.8567], ["O", 0.5977, 0.2888, 0.0837], ["O", 0.2148, 0.5651, 0.4096], ["O", 0.7647, 0.8163, 0.2092], ["O", 0.7723, 0.1881, 0.0049], ["Al", 0.4343, 0.0539, 0.0955], ["Al", 0.9619, 0.0796, 0.5278], ["O", 0.9868, 0.6572, 0.3671], ["O", 0.621, 0.5956, 0.2553], ["Al", 0.1703, 0.9355, 0.5018], ["Al", 0.6773, 0.3026, 0.9401], ["Al", 0.5671, 0.7905, 0.7155], ["Ga", 0.8961, 0.9234, 0.1198], ["Al", 0.4683, 0.3829, 0.8304], ["Al", 0.3474, 0.5768, 0.4905], ["Al", 0.6903, 0.68, 0.1291], ["O", 0.7746, 0.6853, 0.4147], ["O", 0.2993, 0.085, 0.9981], ["O", 0.1454, 0.3915, 0.5548], ["O", 0.0059, 0.4253, 0.3575], ["O", 0.8611, 0.7908, 0.6495], ["O", 0.7221, 0.6279, 0.988], ["Al", 0.3737, 0.6373, 0.7853], ["O", 0.1139, 0.7874, 0.5161], ["O", 0.5818, 0.4314, 0.9163], ["Al", 0.4674, 0.3353, 0.1587], ["Al", 0.1683, 0.9941, 0.9695], ["O", 0.5977, 0.5227, 0.4778], ["O", 0.5344, 0.6263, 0.7725], ["O", 0.521, 0.3551, 0.3163], ["O", 0.4079, 0.2447, 0.8708], ["Al", 0.7783, 0.9005, 0.7345], ["Al", 0.0157, 0.0811, 0.761], ["O", 0.6685, 0.8349, 0.834], ["Al", 0.6536, 0.9813, 0.4994], ["Al", 0.6237, 0.905, 0.2247], ["O", 0.1885, 0.0727, 0.2443], ["O", 0.4092, 0.802, 0.7407], ["O", 0.5341, 0.2027, 0.5572], ["O", 0.8861, 0.545, 0.5599], ["Al", 0.5921, 0.5475, 0.6393], ["O", 0.4276, 0.0508, 0.7251], ["Al", 0.6865, 0.5397, 0.8734], ["O", 0.2134, 0.2962, 0.7456], ["Al", 0.6301, 0.2755, 0.6605], ["Al", 0.1019, 0.3521, 0.1173], ["O", 0.0089, 0.1802, 0.6367], ["Ga", 0.2702, 0.4926, 0.0056], ["Ga", 0.9798, 0.5648, 0.0761], ["O", 0.0687, 0.0233, 0.4259], ["O", 0.3131, 0.5921, 0.6425], ["Al", 0.8432, 0.4418, 0.6733], ["O", 0.072, 0.7123, 0.7529], ["Al", 0.4055, 0.0763, 0.5623], ["Al", 0.6858, 0.1709, 0.1358], ["O", 0.0327, 0.9626, 0.6412], ["Al", 0.1555, 0.417, 0.3992], ["O", 0.3739, 0.4178, 0.5114], ["Al", 0.4537, 0.2967, 0.4515], ["O", 0.8706, 0.0084, 0.7945], ["O", 0.5982, 0.0448, 0.1458], ["O", 0.0135, 0.2449, 0.1933], ["O", 0.9714, 0.4092, 0.0243], ["Al", 0.6354, 0.9019, 0.9749], ["O", 0.8592, 0.6079, 0.1761], ["O", 0.6289, 0.7054, 0.5876], ["Al", 0.7892, 0.6726, 0.5766], ["O", 0.3457, 0.4723, 0.8207], ["O", 0.7863, 0.3993, 0.8734], ["O", 0.4017, 0.1938, 0.1806], ["O", 0.5191, 0.011, 0.949], ["Al", 0.2502, 0.2134, 0.8928], ["O", 0.2704, 0.9892, 0.6064], ["O", 0.2748, 0.6465, 0.9157], ["O", 0.1929, 0.8924, 0.0887], ["Al", 0.4297, 0.8548, 0.3983], ["O", 0.9554, 0.1953, 0.8692], ["O", 0.7575, 0.2138, 0.2649], ["Al", 0.8713, 0.0781, 0.9418], ["O", 0.4045, 0.945, 0.2076], ["O", 0.9362, 0.1849, 0.4003], ["O", 0.5675, 0.8139, 0.3384], ["O", 0.6784, 0.0001, 0.3472], ["Al", 0.1131, 0.7697, 0.132], ["O", 0.8085, 0.0416, 0.5109], ["Al", 0.806, 0.089, 0.3512], ["Al", 0.2888, 0.1842, 0.2886], ["O", 0.7807, 0.9581, 0.0079], ["O", 0.5917, 0.8081, 0.0901], ["O", 0.1989, 0.7569, 0.2595], ["O", 0.1982, 0.3256, 0.9945]]}, "structure_after_r2scan": {"lattice_angstrom": [[11.534, -0.038, 0.173], [-0.038, 11.399, 0.073], [0.173, 0.073, 11.012]], "sites_fractional": [["Al", 0.6376, 0.4621, 0.3339], ["O", 0.5415, 0.4006, 0.6823], ["O", 0.4944, 0.981, 0.4729], ["O", 0.9173, 0.0306, 0.2359], ["Al", 0.2443, 0.9268, 0.2437], ["Al", 0.0174, 0.8059, 0.6562], ["O", 0.1565, 0.1005, 0.8414], ["Al", 0.4956, 0.1206, 0.8407], ["Al", 0.9339, 0.3436, 0.8949], ["Al", 0.0743, 0.3129, 0.6689], ["Al", 0.0408, 0.1096, 0.2887], ["O", 0.7655, 0.3189, 0.6132], ["O", 0.9667, 0.4007, 0.7422], ["O", 0.7361, 0.539, 0.7286], ["O", 0.6461, 0.9153, 0.6325], ["Al", 0.1532, 0.7344, 0.8813], ["Al", 0.3253, 0.9307, 0.7448], ["O", 0.4038, 0.4492, 0.0902], ["Al", 0.126, 0.7019, 0.4001], ["Al", 0.5944, 0.6775, 0.4042], ["O", 0.6235, 0.2075, 0.807], ["Al", 0.8972, 0.5342, 0.3762], ["O", 0.3495, 0.1863, 0.441], ["O", 0.2801, 0.911, 0.4021], ["O", 0.976, 0.8172, 0.1972], ["O", 0.7851, 0.4261, 0.3369], ["O", 0.2118, 0.3262, 0.287], ["Ga", 0.8935, 0.3072, 0.2973], ["O", 0.4305, 0.6998, 0.4418], ["O", 0.1549, 0.5056, 0.1298], ["Ga", 0.2723, 0.4317, 0.6649], ["O", 0.0677, 0.6962, 0.0153], ["O", 0.9979, 0.9956, 0.9838], ["Al", 0.8722, 0.7288, 0.2755], ["O", 0.2166, 0.88, 0.8556], ["O", 0.5963, 0.2818, 0.089], ["O", 0.2094, 0.5713, 0.4094], ["O", 0.7621, 0.7978, 0.1905], ["O", 0.7628, 0.1773, 0.0073], ["Al", 0.4346, 0.0508, 0.1012], ["Al", 0.9585, 0.0799, 0.5351], ["O", 0.9806, 0.6719, 0.3832], ["O", 0.6147, 0.5956, 0.2521], ["Al", 0.1686, 0.9409, 0.5137], ["Al", 0.6745, 0.2923, 0.9421], ["Al", 0.5676, 0.783, 0.7115], ["Ga", 0.901, 0.9258, 0.1089], ["Al", 0.4712, 0.3856, 0.8283], ["Al", 0.3406, 0.5847, 0.4896], ["Al", 0.6664, 0.6854, 0.1244], ["O", 0.7677, 0.6904, 0.3986], ["O", 0.3069, 0.08, 0.9942], ["O", 0.1432, 0.3921, 0.5522], ["O", 0.0047, 0.4262, 0.3513], ["O", 0.8617, 0.7945, 0.6405], ["O", 0.7211, 0.621, 0.9971], ["Al", 0.3713, 0.6389, 0.7796], ["O", 0.1177, 0.7913, 0.5299], ["O", 0.5861, 0.4233, 0.9135], ["Al", 0.4681, 0.3333, 0.1603], ["Al", 0.173, 0.9956, 0.9644], ["O", 0.5983, 0.5241, 0.4767], ["O", 0.5245, 0.6261, 0.7594], ["O", 0.5204, 0.3579, 0.3172], ["O", 0.4073, 0.2464, 0.8598], ["Al", 0.7728, 0.9044, 0.7204], ["Al", 0.0187, 0.0805, 0.7705], ["O", 0.6672, 0.8344, 0.8286], ["Al", 0.6509, 0.9766, 0.4888], ["Al", 0.6383, 0.9003, 0.2193], ["O", 0.1901, 0.0807, 0.2507], ["O", 0.4117, 0.8027, 0.736], ["O", 0.5304, 0.2076, 0.5556], ["O", 0.8703, 0.5438, 0.5424], ["Al", 0.6007, 0.5446, 0.6419], ["O", 0.4346, 0.0469, 0.7227], ["Al", 0.7039, 0.5205, 0.8888], ["O", 0.2028, 0.3073, 0.7536], ["Al", 0.6299, 0.274, 0.6564], ["Al", 0.1171, 0.348, 0.1287], ["O", 0.0146, 0.1779, 0.6397], ["Ga", 0.2793, 0.489, 0.0047], ["Ga", 0.0043, 0.5566, 0.0862], ["O", 0.0643, 0.0194, 0.4315], ["O", 0.2956, 0.5976, 0.6446], ["Al", 0.8403, 0.44, 0.6596], ["O", 0.0595, 0.7148, 0.768], ["Al", 0.4083, 0.081, 0.5585], ["Al", 0.6795, 0.1651, 0.1451], ["O", 0.0366, 0.9624, 0.6542], ["Al", 0.15, 0.425, 0.3953], ["O", 0.3708, 0.4276, 0.5147], ["Al", 0.4509, 0.3065, 0.4583], ["O", 0.8568, 0.015, 0.7845], ["O", 0.5892, 0.0425, 0.1627], ["O", 0.0162, 0.2438, 0.1936], ["O", 0.9938, 0.4094, 0.0209], ["Al", 0.6344, 0.9049, 0.9674], ["O", 0.8928, 0.5884, 0.2018], ["O", 0.6416, 0.7004, 0.5862], ["Al", 0.7962, 0.681, 0.5559], ["O", 0.3498, 0.4725, 0.8222], ["O", 0.7914, 0.3905, 0.9045], ["O", 0.4002, 0.1927, 0.1832], ["O", 0.5247, 0.0166, 0.953], ["Al", 0.2537, 0.2155, 0.8932], ["O", 0.2731, 0.9974, 0.6101], ["O", 0.2754, 0.6469, 0.9133], ["O", 0.1817, 0.9054, 0.0958], ["Al", 0.4274, 0.8678, 0.3778], ["O", 0.952, 0.1941, 0.8727], ["O", 0.7599, 0.2043, 0.2694], ["Al", 0.8595, 0.0772, 0.9349], ["O", 0.3943, 0.9382, 0.2122], ["O", 0.9378, 0.1827, 0.4023], ["O", 0.5674, 0.8166, 0.3342], ["O", 0.7065, 0.9788, 0.3399], ["Al", 0.1093, 0.7785, 0.1386], ["O", 0.8075, 0.0406, 0.5158], ["Al", 0.8174, 0.0825, 0.3508], ["Al", 0.2867, 0.1913, 0.2939], ["O", 0.7751, 0.9569, 0.0113], ["O", 0.5832, 0.8137, 0.0856], ["O", 0.1881, 0.7679, 0.2686], ["O", 0.2133, 0.3202, 0.0046]]}, "run_times": ["r²SCAN and HSE06 on the channel's crystal in our DFT code (4 atoms): 11 s on 16 vCPUs (Intel Xeon).", "melt and quench of the insulator on the channel with PET-MAD, 10 runs (307 atoms): 750 to 2,864 s each on 16 vCPUs (AMD EPYC, Intel Xeon).", "r²SCAN relaxation of the stack in our DFT code, 10 runs (397 atoms): 287 to 621 s each on 16 vCPUs (AMD EPYC, Intel Xeon).", "melt, quench and vibrations of the glass with PET-MAD, on its energy's gradient, 6 runs (125 atoms): 6,760 to 6,919 s each on 4 vCPUs (AMD EPYC).", "r²SCAN relaxation of the glass in our DFT code, 6 runs (125 atoms): 109 to 301 s each on 16 vCPUs (AMD EPYC).", "levels of the glass in our DFT code, once with HSE06 and twice with dielectric-dependent PBE0, 6 runs (125 atoms): 171 to 451 s each on 16 vCPUs (AMD EPYC, Intel Xeon)."]}